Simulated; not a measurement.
{"material": "P6/mmm LaCu₂(10-11) on Fm-3m ThGe(100)", "family": "joints between two conductors", "design": {"substrate": "ThGe", "film": "LaCu2", "fit": 1}, "method": "One abrupt interface between two stoichiometric slabs in vacuum, at 0 K, with the film strained to the substrate. Indices are on the axes of each space group's standard setting. Each crystal was relaxed beforehand in r²SCAN+rVV10 in VASP. The learned potential PET-MAD ranked its faces and endings, and with D3 chose the arrangement, and but for magnetic metals and some other magnets set the film's thinning and inner displacements and each slab's far face, which DFT holds as they are. r²SCAN+rVV10 in our DFT code (PAW, 480 eV, dipole correction) relaxed up to 6 Å on each side of the interface, and the same atoms of each slab alone, for up to three pairs of endings. The values are those of the pair with the highest work of separation less the cost of its two cuts, which is the potential's less what the bare slabs gain in DFT.", "check_against_measurements": {"summary": "The works were compared with published values for 30 pairs. The 6 pairs of solid elements, whose values rest on estimated surface energies, were 0.27 J/m² off (root mean square), but the 24 of a metal on a carbide, nitride or boride, mostly measured as liquid drops and then raised by 28% (the median by which the solid metals' calculated surface energies exceed their liquids' measured surface tensions), were 1.3 J/m² too high on average, and their differences hardly beat predicting none (1.15 against 1.26 J/m²). The work functions of 41 faces, nearly all of elements, were 0.31 eV off, and 0.11 eV too low on average. Works between other compounds, and the distance, are unchecked. About a fifth of the library was added after this comparison: most of its magnets, ordered alloys and semimetals, every crystal of over 24 atoms, and those with Pr, Nd or a noble gas.", "properties": {"work of separation": {"bar": "missed, with an error in a change of 1.18 J/m², against a bar of 0.45 and 1.44 for predicting no change", "least_change_taken_as_resolved": "1.45 J/m²"}, "contact potential": {"bar": "missed, with an error in a change of 0.41 eV, against a bar of 0.30 and 0.82 for predicting no change", "least_change_taken_as_resolved": "0.45 eV"}}}, "warnings": ["Nothing tests how far the two crystals would react in time, or whether this interface could be grown. Other faces, endings or oxygen contents can give very different values."], "substrate": {"formula": "ThGe", "space_group": "Fm-3m", "lattice_lengths_A": [6.074, 6.074, 6.074], "face": "(100)", "cells_in_the_ending": 1, "outer_planes_before_relaxing": "ThGe, ThGe at 3.0 Å", "on_the_relaxed_bare_face": "each element's outermost atom lies at a depth of 0.0 Å for Ge and 0.1 Å for Th", "bare_work_function_eV": 3.87}, "film": {"formula": "LaCu2", "space_group": "P6/mmm", "lattice_lengths_A": [4.283, 4.283, 3.848], "face": "(10-11)", "cells_in_the_ending": 1, "outer_planes_before_relaxing": "Cu, La at 0.4 Å, Cu at 0.9 Å, Cu at 2.7 Å", "on_the_relaxed_bare_face": "each element's outermost atom lies at a depth of 0.0 Å for Cu and 0.3 Å for La", "note": "The lattice lengths are the unstrained crystal's, and the bare levels the strained film's.", "bare_work_function_eV": 3.2}, "fit": "4 cells of LaCu₂(10-11) on 5 of ThGe(100), with [1-210] along [011], in 92.2 Å² and 100 atoms; the film is strained by +0.4% and +0.3% in the plane and −0.4% along its normal", "values": {"work_of_separation_J_per_m2": 1.89, "shortest_distance_across_A": 2.45, "contact_potential_eV": -0.68}, "standard_errors": {}, "definitions": {"work_of_separation_J_per_m2": "The energy to part the interface into two relaxed slabs, with the film still strained.", "shortest_distance_across_A": "The shortest distance between an atom of the substrate and one of the film.", "contact_potential_eV": "The film's work function less the substrate's, on the bare faces that join."}, "search": ["the learned potential PET-MAD, with D3's dispersion, relaxed 32 placings, and has a work of separation of 1.99 J/m² for this one", "ThGe ends, before relaxing and in one cell of its face, in ThGe, ThGe at 3.0 Å", "LaCu₂ ends, before relaxing and in one cell of its face, in Cu, La at 0.4 Å, Cu at 0.9 Å, Cu at 2.7 Å"], "other_endings": [], "bonding": "shortest distance across 2.45 Å (Cu–Ge, the film's atom first); contacts within 1.17 times their covalent radii and 0.7 Å of both atoms' shortest: Cu–Ge 6.5 per nm² at 2.45–2.67 Å, Cu–Th 7.6 per nm² at 2.84–3.47 Å, La–Ge 1.1 per nm² at 3.00 Å, La–Th 4.3 per nm² at 3.31–3.72 Å", "structure": {"cell_A": [[4.295, 0.0, 0.0], [0.0, 21.476, 0.0], [0.0, 0.0, 35.84]], "symbols": "Th Ge Th Ge Th Ge Th Ge Th Ge Th Ge Th Ge Th Ge Th Ge Th Ge Th Ge Th Ge Th Ge Th Ge Th Ge Th Ge Th Ge Th Ge Th Ge Th Ge Cu La Cu Cu La Cu Cu La Cu Cu La Cu Cu La Cu Cu La Cu Cu La Cu Cu La Cu Cu La Cu Cu La Cu Cu La Cu Cu La Cu Cu La Cu Cu La Cu Cu La Cu Cu La Cu Cu La Cu Cu La Cu Cu La Cu Cu La Cu", "substrate_atoms": 40, "positions_from_the_learned_potential_A": [[2.15, 2.15, 6.86], [0.01, 21.48, 6.69], [0.0, 0.0, 9.81], [2.15, 2.15, 9.79], [2.15, 2.13, 12.8], [0.0, 21.46, 12.76], [0.0, 21.4, 15.6], [2.15, 1.99, 16.08], [2.15, 6.44, 6.86], [0.01, 4.29, 6.69], [0.0, 4.3, 9.81], [2.15, 6.45, 9.79], [2.15, 6.44, 12.8], [0.0, 4.27, 12.84], [4.29, 4.24, 15.79], [2.15, 6.41, 15.84], [2.15, 10.74, 6.86], [0.01, 8.59, 6.69], [0.0, 8.59, 9.81], [2.15, 10.74, 9.79], [2.15, 10.75, 12.82], [0.0, 8.63, 12.84], [0.0, 8.62, 15.77], [2.15, 10.83, 16.27], [2.15, 15.03, 6.86], [0.01, 12.88, 6.69], [0.0, 12.89, 9.81], [2.15, 15.04, 9.79], [2.15, 15.06, 12.77], [0.0, 12.9, 12.83], [0.0, 13.02, 15.73], [2.15, 15.16, 15.89], [2.15, 19.33, 6.86], [0.01, 17.18, 6.69], [0.0, 17.18, 9.81], [2.15, 19.33, 9.79], [2.15, 19.32, 12.78], [0.0, 17.2, 12.75], [0.0, 17.19, 15.59], [2.15, 19.27, 16.22], [4.29, 14.83, 29.15], [2.14, 17.02, 29.01], [2.14, 13.89, 28.54], [2.15, 11.94, 26.94], [0.0, 14.22, 26.31], [2.15, 16.45, 26.01], [2.15, 14.73, 24.2], [4.29, 16.98, 23.76], [4.29, 13.86, 23.31], [4.29, 12.02, 21.63], [2.14, 14.24, 21.06], [0.0, 16.46, 20.65], [4.29, 14.71, 18.73], [2.15, 17.01, 18.58], [2.15, 13.76, 17.89], [4.29, 4.09, 29.15], [2.14, 6.28, 29.01], [2.14, 3.15, 28.54], [2.15, 1.21, 26.94], [0.0, 3.48, 26.31], [2.15, 5.71, 26.01], [2.15, 3.99, 24.2], [4.29, 6.24, 23.76], [4.29, 3.13, 23.31], [0.0, 1.26, 21.6], [2.15, 3.52, 21.18], [4.29, 5.8, 20.85], [4.29, 4.22, 18.95], [2.14, 6.41, 18.8], [2.15, 3.58, 17.93], [2.14, 20.2, 29.15], [4.29, 0.91, 29.01], [4.29, 19.26, 28.54], [0.0, 17.31, 26.94], [2.15, 19.59, 26.31], [0.0, 0.35, 26.01], [4.29, 20.09, 24.2], [2.15, 0.87, 23.76], [2.15, 19.23, 23.31], [2.15, 17.39, 21.59], [4.29, 19.66, 20.98], [2.15, 0.36, 20.61], [2.15, 20.38, 18.54], [4.29, 1.29, 18.6], [4.29, 19.37, 17.76], [2.14, 9.46, 29.15], [4.29, 11.65, 29.01], [4.29, 8.52, 28.54], [0.0, 6.58, 26.94], [2.15, 8.85, 26.31], [0.0, 11.08, 26.01], [4.29, 9.36, 24.2], [2.15, 11.61, 23.76], [2.15, 8.49, 23.31], [2.14, 6.64, 21.74], [4.29, 8.96, 21.27], [2.14, 11.05, 20.7], [2.14, 9.49, 18.47], [4.29, 11.58, 18.66], [4.28, 8.39, 18.55]], "relaxed_positions_A": [[2.15, 2.15, 6.86], [0.01, 21.48, 6.69], [0.0, 0.0, 9.81], [2.15, 2.15, 9.79], [2.15, 2.17, 12.84], [0.0, 21.48, 12.77], [0.0, 21.4, 15.65], [2.15, 2.02, 16.03], [2.15, 6.44, 6.86], [0.01, 4.29, 6.69], [0.0, 4.3, 9.81], [2.15, 6.45, 9.79], [2.15, 6.45, 12.8], [0.0, 4.3, 12.85], [4.3, 4.29, 15.84], [2.15, 6.46, 15.82], [2.15, 10.74, 6.86], [0.01, 8.59, 6.69], [0.0, 8.59, 9.81], [2.15, 10.74, 9.79], [2.15, 10.76, 12.87], [0.0, 8.62, 12.83], [0.0, 8.64, 15.79], [2.15, 10.84, 16.22], [2.15, 15.03, 6.86], [0.01, 12.88, 6.69], [0.0, 12.89, 9.81], [2.15, 15.04, 9.79], [2.15, 15.04, 12.79], [0.0, 12.9, 12.82], [0.0, 13.05, 15.75], [2.15, 15.17, 15.85], [2.15, 19.33, 6.86], [0.01, 17.18, 6.69], [0.0, 17.18, 9.81], [2.15, 19.33, 9.79], [2.15, 19.34, 12.81], [0.0, 17.2, 12.76], [0.0, 17.2, 15.63], [2.15, 19.27, 16.25], [4.29, 14.71, 29.27], [2.14, 16.9, 29.13], [2.14, 13.77, 28.66], [2.15, 11.83, 27.06], [0.0, 14.1, 26.43], [2.15, 16.34, 26.13], [2.15, 14.61, 24.32], [4.3, 16.86, 23.88], [4.3, 13.75, 23.43], [4.29, 11.94, 21.72], [2.15, 14.2, 21.16], [-0.0, 16.4, 20.76], [4.29, 14.71, 18.8], [2.15, 16.96, 18.66], [2.15, 13.83, 17.91], [4.29, 3.98, 29.27], [2.14, 6.17, 29.13], [2.14, 3.03, 28.66], [2.15, 1.09, 27.06], [0.0, 3.37, 26.43], [2.15, 5.6, 26.13], [2.15, 3.87, 24.32], [4.3, 6.12, 23.88], [4.3, 3.01, 23.43], [-0.0, 1.19, 21.7], [2.15, 3.47, 21.24], [4.29, 5.74, 20.92], [4.29, 4.17, 19.03], [2.15, 6.36, 18.82], [2.15, 3.46, 18.01], [2.14, 20.08, 29.27], [4.29, 0.8, 29.13], [4.29, 19.14, 28.66], [0.0, 17.2, 27.06], [2.15, 19.47, 26.43], [0.0, 0.23, 26.13], [4.3, 19.98, 24.32], [2.15, 0.76, 23.88], [2.15, 19.12, 23.43], [2.15, 17.32, 21.7], [4.29, 19.59, 21.09], [2.15, 0.3, 20.7], [2.15, 20.35, 18.58], [4.3, 1.22, 18.72], [4.3, 19.34, 17.83], [2.14, 9.35, 29.27], [4.29, 11.53, 29.13], [4.29, 8.4, 28.66], [0.0, 6.46, 27.06], [2.15, 8.74, 26.43], [0.0, 10.97, 26.13], [4.3, 9.24, 24.32], [2.15, 11.49, 23.88], [2.15, 8.38, 23.43], [2.15, 6.57, 21.82], [4.3, 8.87, 21.34], [2.15, 11.0, 20.77], [2.15, 9.51, 18.45], [4.29, 11.63, 18.74], [4.29, 8.45, 18.62]], "largest_force_eV_per_A": 0.02}, "run_times": ["structure search with the learned potential PET-MAD and D3 (100 atoms): 139 s on 16 vCPUs (AMD EPYC).", "r²SCAN+rVV10 relaxation of a slab in our DFT code, 3 runs (40 to 100 atoms): 95 to 750 s each on 16 vCPUs (AMD EPYC, Intel Xeon).", "r²SCAN+rVV10 single point of a slab in our DFT code, 3 runs (40 to 100 atoms): 56 to 365 s each on 16 vCPUs (AMD EPYC)."]}